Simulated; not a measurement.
{"formula": "Nb3Si", "space_group": "I-4", "property": "surface energy and work function", "of": {"face": "(1 0 1)", "terminations": ["Nb, with Nb at 0.11 Å and Nb at 0.66 Å beneath it as cut", "Si, with Nb at 0.16 Å and 2 Nb at 0.75 Å beneath it as cut"]}, "method": {"name": "r²SCAN on a slab", "program": "dft", "known_error": "In our r²SCAN tests, work functions were 0.2 eV too low on average and up to 0.7 (37 faces of 16 crystals), and five elements' mean surface energies within 21% of measurement; compounds' are untested."}, "notes": ["The surface stress is rough: in our test on one face of a metal, it went from 0.8 to 1.9 N/m with the mesh and the thickness.", "The cut breaks 35.5 Nb–Nb (2.62 to 3.27 Å) and 13.5 Nb–Si (2.61 to 2.71 Å) bonds per nm², for the two new faces together.", "The slab's two sides differ, so its energy and stress are their means, and any pair of numbers is in the order of the terminations.", "The slab is bare and stoichiometric. A learned potential (PET-OMat) chose its cut and starting positions, from which r²SCAN relaxed it, with its middle held. A reconstruction may have been missed, and no other thickness was tried."], "caution": "The crystal's structure or ground state is in some doubt; see the notes after the results.", "values": {"mean_surface_energy_J_per_m2": 2.47, "work_function_eV": [3.88, 4.23], "mean_tensile_surface_stress_averaged_over_directions_N_per_m": 2.5, "outer_atoms_move_out_from_slab_middle_A": [{"Nb": -0.29}, {"Si": 0.1}]}, "structure": {"cell": {"a": 10.294, "c": 5.145}, "sites": [["Nb", "8g", 0.0142, 0.1428, 0.2359], ["Nb", "8g", 0.0823, 0.5968, 0.0125], ["Nb", "8g", 0.1924, 0.7166, 0.4962], ["Si", "8g", 0.0264, 0.2086, 0.7324]], "relaxed_in": "r²SCAN", "starting_structure": "a calculated one from the Materials Project", "slab": {"atoms": 48, "thickness_A": 13.8, "surface_cell": {"a": 7.72, "b": 7.72, "gamma": 83.6}}}, "ground_state": {"method": "r²SCAN", "program": "dft", "energy_above_hull_meV_per_atom": 47, "magnetic_order": "none"}, "notes_on_the_results": {"notes": ["Another cut of this face gives 2.42 J/m², as the mean of its two sides.", "The remaining notes are on the crystal's structure and ground state.", "Another structure of this formula, a measured one (COD 2106741) in space group P4_2/n, lies 36 meV per atom below the crystal."]}, "run_times": {"this_property": ["The learned potential PET-OMat, screening and relaxations of candidate slabs, 3 runs (at most 112 atoms): from 58 s (1 face) to 3.4 min (14 faces) on 16 vCPUs (Intel Xeon), summing to 5.9 min.", "r²SCAN relaxation in a fixed cell, 4 runs (cell with vacuum): from 5.0 min (32 atoms, 49 k-points, 8 steps) to 21 min (48 atoms, 25 k-points, 12 steps) on 16 vCPUs (AMD EPYC), summing to 46 min.", "r²SCAN single point, 7 runs: from 58 s (32 atoms, 66 k-points, cell with vacuum) to 3.6 min (48 atoms, 49 k-points, cell with vacuum) on 16 vCPUs (AMD EPYC), summing to 13 min.", "Together these used 17 vCPU-hours.", "These runs were for 4 cuts of its faces together."]}}